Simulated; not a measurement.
{"title": "First ligand exchange, on α-cristobalite SiO₂(101) with 4.9 single silanols per nm²: Zr(MeCp)₂Me(OMe) binds at O–H and loses Me as CH₄", "sort": "first ligand exchange", "process": "Steps of this sort occur in a precursor's half-cycle of atomic layer deposition. These molecules and this surface are one of many combinations that were calculated for comparison, and need not be a working process.", "equation": "O–H* + Zr(MeCp)₂Me(OMe) → O–Zr(MeCp)₂(OMe)* + CH₄", "notation": "A star marks what is bound to the surface. MeCp is methylcyclopentadienyl, Me is methyl and OMe is methoxo.", "surface": "α-cristobalite SiO₂(101) with 4.9 single silanols per nm²", "molecules": ["Zr(MeCp)₂Me(OMe), methoxo(methyl)bis(methylcyclopentadienyl)zirconium", "CH₄, methane"], "series": [{"series": "on several surfaces: Zr(MeCp)₂Me(OMe) binds at X–H and loses Me as CH₄", "what_changes": "the surface", "here": "α-cristobalite SiO₂(101) with 4.9 single silanols per nm²"}, {"series": "on α-cristobalite SiO₂(101) with 4.9 single silanols per nm²: M(MeCp)₂Me(OMe) binds at O–H and loses Me as CH₄", "what_changes": "the central atom M", "here": "Zr"}, {"series": "on α-cristobalite SiO₂(101) with 4.9 single silanols per nm²: a precursor of Zr binds at O–H and loses Me as CH₄", "what_changes": "the rest of the precursor", "here": "Zr(MeCp)₂Me(OMe)"}, {"series": "on α-cristobalite SiO₂(101) with 4.9 single silanols per nm²: Zr(MeCp)₂Me(OMe) binds at O–H and loses L as HL", "what_changes": "which ligand L reacts", "here": "Me"}], "method": {"slab": "The slab was cut from the bulk crystal, with two sheets of tetrahedra. Its lowest layers are held at the bulk's places, and their cut bonds are capped with H. Its top was annealed with the learned potential PET-MAD-S 1.6, and r²SCAN+rVV10 then chose among several forms. The cell has r²SCAN+rVV10's own lattice constants. For this record DFT relaxed all but the 40 held atoms of the slab's 112 (Si₃₂H₁₆O₆₄), in a periodic cell of 12.86 by 12.86 Å at 99° (1.63 nm²) that is 27.5 Å high. Any DFT that went into making the slab beforehand, as for its lattice constants, was done in our DFT code, another plane-wave PAW code.", "dft": "Plane-wave PAW DFT in VASP 6.6.1, with a cutoff of 500 eV, the Γ point alone, Gaussian smearing of 0.01 eV and a dipole correction. Each gas is one molecule in a box, at the same cutoff. The PAW datasets are VASP's C_GW_new, H_GW, O_GW_new, Si and Zr_sv_GW, whose projectors are applied in real space on slabs. Structures were converged on r²SCAN+rVV10's own forces, to 0.03 eV/Å unless a doubt says otherwise, by our optimiser, in which a learned potential only chooses the next point. Each energy is then a single point from a fresh start, with its total moment held at a whole number. Where a closed shell on a slab had orbitals that polarise easily, or a narrow gap, a start with opposed moments was tried too, and a triplet if that won, if the gap was narrow or, in r²SCAN+rVV10, if one atom had filled and empty levels close together. A molecule with a small gap was tried at other total moments. Other methods began from r²SCAN+rVV10's moments, and on a slab kept an open shell's total. The lowest state is given, and that search can miss a lower one. The values in HSE06-D3(BJ), rev-vdW-DF2 and RPBE are such single points on r²SCAN+rVV10's structures, and not those methods' own minima or saddles. RPBE has no dispersion term, so can put a state that dispersion binds, as it does a large adsorbed molecule, far too high. The values on a finer k-mesh are single points on the same structures. Short launches in RPBE start each run, seed its spins, and print the charges of r²SCAN+rVV10's orbitals, which they then hold still. Their energies and forces, of which VASP can warn, aren't used.", "search": "Paths were searched with the potential PET-MAD (PET-MAD-S 1.6, learned from r²SCAN without spin), with D3(BJ) added. From 8 choices of reacting atoms it relaxed 363 poses with the bonds half made, tried to climb from 49 of them to saddles, and drove the bonds from 30 other starts, and found 61 paths, repeats included. The choices were of these sorts: at an OH bonded to one Si, with that group's own hydrogen; at an OH bonded to one Si, with the proton of a neighbour, an OH bonded to one Si; at an OH bonded to one Si, with that group's own hydrogen, from a start that also touches an OH bonded to one Si. A second learned potential made 184 further searches for saddles and relaxed 200 poses of the adsorbed gas. 5 of the lowest paths were then tried in DFT. A path, or another reaction altogether, may exist."}, "known_errors": ["This sort of step missed our check against measurements. Against 4 measured apparent activation energies, of silanes with silica's OH and of water with Al–CH₃, with zero-point terms added, r²SCAN+rVV10 was off by 0.27 eV on average (31% of their mean size), and too low in 2. On the same structures the error was 0.26 eV (30%) in HSE06-D3(BJ), 0.28 eV (33%) in rev-vdW-DF2, 0.48 eV (56%) in RPBE. Of 5 differences over 0.3 eV between those cases, r²SCAN+rVV10 had the right sign in 3, and was off by 0.45 eV (55%) on average. One reference was measured in supercritical CO₂, and one is our slope through two measured rates. No barrier of a metal precursor, or on a nitride, was checked. As a rough test of energies, one molecule's ligand exchanges in r²SCAN+rVV10 released this share of a whole cycle's measured heat, which includes the film's condensation: 72% for Al₂O₃. These checks, and any counts of repeated searches, are from calculations in our DFT code, another code. On our DFT code's structures for 81 cases, VASP's barriers and energies differed from that code's by a mean 0.016 eV in r²SCAN+rVV10 (1.4% of their mean size), by 0.009 eV or less in HSE06-D3(BJ) and RPBE (under 1%), and by 0.031 eV in rev-vdW-DF2 (3%). In the 38 quickest of 64 cases that were repeated whole, r²SCAN+rVV10's values differed by a median 0.013 eV (1%). But three of those searches ended with another path or site, and had values up to fourfold, or 1.5 eV, apart.", "In 97 random steps of this kind, searched with one potential, a second search with twice the tries found a path more than 0.1 eV lower, or one with no barrier, in 16, where barriers averaged 0.9 eV. Three slower ones hadn't ended, and neither search can find a mechanism that wasn't among its routes.", "In our DFT code, a finer k-mesh moved barriers and reaction energies by under 0.01 eV on average (under 1%), and by 0.17 eV at most.", "Energies are electronic ones, extrapolated to no smearing, with no zero-point, thermal or entropy terms and no spin–orbit coupling. They hold for this slab and coverage, and the slab's size wasn't varied for this case."], "reacting_bonds": {"where_the_product's_search_began": "at an OH bonded to one Si, with that group's own hydrogen, from a start that also touches an OH bonded to one Si", "bonds_to_form": ["H110–C140", "Zr113–O106"], "bonds_to_break": ["O106–H110", "Zr113–C140"], "pairs_that_the_search_drew_together": ["Zr113–O98"]}, "outcome": "No path for this step was found, so the barrier is unknown. One search ended thus: “The search hadn't ended after 540 DFT calculations.” The surface after the step is the product that the potential put first, relaxed by DFT. The lowest product found is another.", "values": [{"quantity": "barrier", "definition": "No path was found.", "eV": null}, {"quantity": "adsorption energy", "definition": "The energy of the adsorbed complex less that of the reactants apart. It's negative where the gas binds, before it reacts. Only places near the reacting sites were searched.", "eV": {"r²SCAN+rVV10": -1.22, "HSE06-D3(BJ)": -1.29, "rev-vdW-DF2": -1.07, "RPBE": 0.32, "r²SCAN+rVV10 on a finer k-mesh": -1.22}, "agreement": "The slab's 3 methods with dispersion agree on the sign, and span 0.22 eV, or 18% of r²SCAN+rVV10's value. RPBE, without dispersion, has the opposite sign to r²SCAN+rVV10."}, {"quantity": "reaction energy", "definition": "The energy of the products apart less that of the reactants apart. It's negative where the step releases energy.", "eV": {"r²SCAN+rVV10": -2.41, "HSE06-D3(BJ)": -2.46, "rev-vdW-DF2": -2.3, "RPBE": -1.19, "r²SCAN+rVV10 on a finer k-mesh": -2.41}, "agreement": "The slab's 3 methods with dispersion agree on the sign, and span 0.16 eV, or 7% of r²SCAN+rVV10's value. RPBE, without dispersion, has the same sign as r²SCAN+rVV10."}, {"quantity": "reaction energy to the lowest product found", "definition": "The same equation's energy, to the lowest product of a separate search over sites and conformers, which a learned potential proposed and DFT relaxed. No path to that product was calculated. This case's series take this value. Its route or site, before it relaxed: at an OH bonded to one Si, with that group's own hydrogen, from a start that also touches an OH bonded to one Si. In it O98 is bonded to H102 and Si74; O105 is bonded to Si81 and Zr113.", "eV": {"r²SCAN+rVV10": -2.71, "HSE06-D3(BJ)": -2.73, "rev-vdW-DF2": -2.54, "RPBE": -1.42, "r²SCAN+rVV10 on a finer k-mesh": -2.7}, "agreement": "The slab's 3 methods with dispersion agree on the sign, and span 0.19 eV, or 7% of r²SCAN+rVV10's value. RPBE, without dispersion, has the same sign as r²SCAN+rVV10."}], "notes": ["HSE06-D3(BJ)'s exact exchange is on VASP's coarser grid (PRECFOCK = Fast). "], "states": {"about": "All of these are r²SCAN+rVV10's, unless a key names another method. An atom's number is its place in the cell, and a bonded neighbour is any atom within about 1.3 times the sum of the covalent radii, which at a saddle can be a mere contact. Energies count from the surface before the step, with any arriving gas far away. Stiff vibrations are the harmonic ones above 1300 cm⁻¹, of the atoms around the reacting bonds alone. A slab's gap and edges are those of the whole thin slab at its k-points, surface states and underside included, so they aren't the material's own. Where a molecule has no bound empty level, its LUMO is a state of its box. The dipole is the whole cell's, and is positive where its positive end is on top. Bader's charges are from VASP's smooth valence density, in basins that critic2 found, and in tests lay up to 0.23 e from those of our DFT code (about 6% of Si's, and 10% of H's). Bader's charges are left out where their basins were doubtful, and on a slab with covalent bonds between like atoms, where their signs can mislead. Hirshfeld's are on another scale, and are usually several times smaller. ", "in_order": [{"state": "the surface before the step", "is": "a minimum", "lengths_Å": {"O106–H110": 0.96}, "stiff_vibrations_per_cm": [3706, 3774], "bonded_neighbours_Å": {"O98": "H102 0.97, Si74 1.63", "O106": "H110 0.96, Si82 1.63", "H110": "O106 0.96"}, "bader_charges_e": {"O98": -1.5, "O106": -1.47, "H110": 0.67}, "hirshfeld_charges_e": {"O98": -0.29, "O106": -0.28, "H110": 0.17}, "gap_eV": {"r²SCAN+rVV10": 6.71, "HSE06-D3(BJ)": 7.75}, "band_edges_from_the_vacuum_eV": {"r²SCAN+rVV10": {"highest_filled": -8.31, "lowest_empty": -1.6}, "HSE06-D3(BJ)": {"highest_filled": -9.2, "lowest_empty": -1.44}}, "dipole_e_Å": -0.1}, {"state": "the arriving gas", "is": "a molecule of ZrC₁₄H₂₀O", "lengths_Å": {"Zr113–C140": 2.29}, "stiff_vibrations_per_cm": [1433, 1433, 2986, 3070, 3076], "bonded_neighbours_Å": {"Zr113": "O145 1.95, 11 C at 2.29 to 2.59", "C140": "H143 1.10, H142 1.10, H141 1.10, Zr113 2.29"}, "hirshfeld_charges_e": {"C140": -0.32}, "homo_lumo_gap_eV": {"r²SCAN+rVV10": 4.14, "HSE06-D3(BJ)": 4.94}}, {"state": "the adsorbed complex", "is": "a minimum off the path, the lowest that was found with the gas whole, which may lie at another site", "energy_eV": -1.22, "lengths_Å": {"Zr113–C140": 2.27, "O145–H103": 1.62, "C119–H110": 2.23}, "stiff_vibrations_per_cm": [1431, 1434, 2986, 3070, 3080, 3645, 3777], "bonded_neighbours_Å": {"H103": "O99 1.00", "H110": "O106 0.97", "Zr113": "O145 2.04, 11 C at 2.27 to 2.58", "C119": "H126 1.08, C118 1.42, C114 1.42, Zr113 2.51", "C140": "H143 1.10, H142 1.10, H141 1.10, Zr113 2.27", "O145": "C144 1.42, Zr113 2.04"}, "hirshfeld_charges_e": {"H103": 0.11, "H110": 0.14, "C119": -0.1, "C140": -0.31, "O145": -0.27}, "gap_eV": {"r²SCAN+rVV10": 4.04, "HSE06-D3(BJ)": 4.86}, "dipole_e_Å": 0.23}, {"state": "the surface after the step", "is": "a minimum", "lengths_Å": {"Zr113–O106": 2.07, "Zr113–O98": 4.8}, "stiff_vibrations_per_cm": [3735], "bonded_neighbours_Å": {"O98": "H102 0.97, Si74 1.62", "O106": "Si82 1.59, Zr113 2.07", "Zr113": "O145 1.93, O106 2.07, 10 C at 2.54 to 2.60"}, "hirshfeld_charges_e": {"O98": -0.27, "O106": -0.41}, "gap_eV": {"r²SCAN+rVV10": 3.62, "HSE06-D3(BJ)": 4.44}, "band_edges_from_the_vacuum_eV": {"r²SCAN+rVV10": {"highest_filled": -5.25, "lowest_empty": -1.63}, "HSE06-D3(BJ)": {"highest_filled": -5.69, "lowest_empty": -1.25}}, "dipole_e_Å": 0.29}, {"state": "the leaving gas", "is": "a molecule of CH₄", "lengths_Å": {"H110–C140": 1.09}, "bonded_neighbours_Å": {"H110": "C140 1.09", "C140": "H110 1.09, H142 1.09, H141 1.09, H143 1.09"}, "bader_charges_e": {"H110": 0.0, "C140": 0.06}, "hirshfeld_charges_e": {"H110": 0.04, "C140": -0.16}, "homo_lumo_gap_eV": {"r²SCAN+rVV10": 9.68, "HSE06-D3(BJ)": 10.15}}]}, "structures": {"about": "Positions in Å of the reacting groups and the atoms that hold them, with the vacuum along +z. The slab is periodic in its plane, so two bonded atoms may be printed a cell apart. The minima and saddles are r²SCAN+rVV10's.", "the surface before the step": "Si74 1.20 10.66 12.38; Si82 1.26 15.45 12.74; O98 1.44 11.35 13.84; H102 2.35 11.30 14.18; O106 0.91 14.71 14.15; H110 1.30 13.85 14.31", "the surface after the step": "Si74 1.21 10.61 12.39; Si82 1.26 15.49 12.84; O98 1.40 11.17 13.90; H102 2.31 11.34 14.18; O106 0.88 14.96 14.29; Zr113 1.48 15.37 16.23; C114 1.33 13.97 18.34; C115 1.64 13.04 17.31; C116 2.91 12.26 17.19; C117 0.53 12.99 16.44; C118 -0.48 13.86 16.94; C119 0.01 14.44 18.13; H120 1.97 14.23 19.17; H121 3.21 12.14 16.15; H122 2.79 11.26 17.62; H123 3.72 12.76 17.72; H124 0.48 12.41 15.53; H125 -1.45 14.02 16.50; H126 -0.54 15.12 18.76; C127 1.97 17.48 17.55; C128 2.42 17.79 16.24; C129 3.84 18.05 15.85; C130 1.29 17.82 15.41; C131 0.13 17.56 16.20; C132 0.56 17.38 17.53; H133 2.60 17.38 18.42; H134 4.03 19.13 15.85; H135 4.07 17.67 14.86; H136 4.53 17.59 16.56; H137 1.28 18.02 14.34; H138 -0.89 17.56 15.84; H139 -0.08 17.21 18.38; C144 4.65 14.80 15.46; O145 3.35 15.00 15.92; H146 4.71 15.01 14.38; H147 4.97 13.76 15.63; H148 5.36 15.47 15.97"}, "run_times": ["search for the step's paths with the learned potential PET-MAD and D3(BJ), 2 runs (148 atoms): 8,921 to 9,390 s each on 16 vCPUs (AMD EPYC).", "first guesses at the step's saddles with the learned potential PET-MAD and D3(BJ), 2 runs (148 atoms): 749 to 817 s each on 16 vCPUs (AMD EPYC).", "searches for saddles and their ends with a learned potential, and not DFT, 6 runs (148 atoms): 43 to 286 s each on one shared H100.", "turning groups about their bonds, with no energies, 2 runs: 3 to 4 s each on 4 vCPUs (AMD EPYC).", "relaxations with a learned potential, and not DFT, 3 runs (143 to 148 atoms): 46 to 66 s each on one shared H100.", "checks of the proposed structures with the learned potential PET-MAD and D3(BJ), 3 runs (148 atoms): 80 to 1,722 s each on 8 vCPUs (AMD EPYC, Intel Xeon).", "r²SCAN+rVV10 relaxation in VASP, with the learned potential PET-MAD choosing the steps, 14 runs (112 to 148 atoms): 219 to 1,049 s each on 32 vCPUs (AMD EPYC, Intel Xeon).", "r²SCAN+rVV10 single point in VASP, after a rough start in RPBE, 18 runs (112 to 148 atoms): 365 to 2,534 s each on 32 vCPUs (AMD EPYC, Intel Xeon).", "r²SCAN+rVV10 relaxation of a molecule in VASP, with the learned potential PET-MAD choosing the steps, 3 runs (5 to 36 atoms): 78 to 4,364 s each on 8 vCPUs (AMD EPYC).", "r²SCAN+rVV10 single point of a molecule in VASP, after a rough start in RPBE, 5 runs (5 to 36 atoms): 40 to 343 s each on 8 vCPUs (AMD EPYC).", "r²SCAN+rVV10 search for saddles and their ends in VASP, with the learned potential PET-MAD choosing the steps, 2 runs (148 atoms): 56,536 to 86,528 s each on 32 vCPUs (AMD EPYC).", "search for the lowest product with the learned potential PET-MAD and D3(BJ) (148 atoms): 922 s on 16 vCPUs (AMD EPYC).", "rev-vdW-DF2 single point in VASP, after a rough start in RPBE, 4 runs (112 to 148 atoms): 248 to 685 s each on 16 vCPUs (AMD EPYC, Intel Xeon).", "RPBE single point in VASP, after a rough start in RPBE, 4 runs (112 to 148 atoms): 156 to 468 s each on 16 vCPUs (AMD EPYC, Intel Xeon).", "HSE06-D3(BJ) single point in VASP, after a rough start in RPBE, 4 runs (112 to 148 atoms): 624 to 2,622 s each on 32 vCPUs (AMD EPYC, Intel Xeon).", "rev-vdW-DF2 single point of a molecule in VASP, after a rough start in RPBE, 2 runs (5 to 36 atoms): 50 to 2,372 s each on 8 vCPUs (Intel Xeon).", "RPBE single point of a molecule in VASP, after a rough start in RPBE, 2 runs (5 to 36 atoms): 20 to 488 s each on 8 vCPUs (AMD EPYC).", "HSE06-D3(BJ) single point of a molecule in VASP, after a rough start in RPBE, 2 runs (5 to 36 atoms): 36 to 182 s each on 8 vCPUs (AMD EPYC, Intel Xeon).", "r²SCAN+rVV10 force constants by finite differences in VASP, 3 runs (112 to 148 atoms): 3,098 to 8,525 s each on 32 vCPUs (AMD EPYC, Intel Xeon).", "r²SCAN+rVV10 force constants by finite differences in VASP, 2 runs (5 to 36 atoms): 501 to 4,152 s each on 8 vCPUs (AMD EPYC)."]}